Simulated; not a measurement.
{"formula": "MgAu5Al", "space_group": "P4/mmm", "property": "relaxed structure and formation energy", "method": {"name": "r²SCAN", "program": "dft", "known_error": "On alloys and other crystals with few anions or none in our tests, it missed measured formation enthalpies by 0.05 eV per atom and volumes by 1.5% on average. Its competing phases and elements may have used any of our builds. Put on one zero, their energies agreed within 0.13 meV per atom in nine of ten, but about one magnetic run in fifty ended in another state."}, "notes": ["A learned potential took the relaxation's first steps, and DFT finished it. No distortion of lower symmetry was looked for, except any that an order of spins or orbitals brings, so the crystal may be unstable against one.", "The values with spin–orbit coupling rest on a further run, with no atom moved. All the others leave it out.", "The hull is built from a list of measured and predicted phases of these elements, in the same method. Most of those were relaxed by a learned potential and then loosely by DFT, which in a few left the potential's cell as it was.", "In our tests the cohesive energies of 22 transition metals missed by 0.4 eV per atom on average, and a compound carries its elements' errors in proportion.", "The states at the Fermi level are averaged over about 0.1 eV.", "A label such as Au1 counts that element's sites, in the structure's order.", "The formation energy is relative to hcp Mg, fcc Au and fcc Al.", "Our list of phases has no other structure of this formula, so none was compared."], "structure": {"cell": {"a": 4.235, "c": 6.945}, "sites": [["Mg", "1a", 0, 0, 0], ["Au", "1c", 0.5, 0.5, 0], ["Au", "4i", 0, 0.5, 0.2847], ["Al", "1d", 0.5, 0.5, 0.5]], "relaxed_in": "r²SCAN", "before_relaxation": {"source": "a guess, made by putting other elements into another crystal's structure, and relaxing or resizing it with learned potentials", "space_group": "P4/mmm", "cell": {"a": 4.195, "c": 7.169}, "sites": [["Mg", "1a", 0, 0, 0], ["Au", "1c", 0.5, 0.5, 0], ["Au", "4i", 0, 0.5, 0.2854], ["Al", "1d", 0.5, 0.5, 0.5]]}}, "values": {"formation_energy_eV_per_atom": -0.367, "energy_above_hull_meV_per_atom": 5, "cohesive_energy_eV_per_atom": 3.57, "band_gap_eV": 0.0, "states_at_fermi_level_per_eV_per_atom": 0.29, "unenhanced_sommerfeld_coefficient_mJ_per_K2_per_mol_of_atoms": 0.69, "density_g_per_cm3": 13.81, "volume_Å3_per_atom": 17.79, "magnetic_order": "none", "formation_energy_with_spin_orbit_eV_per_atom": -0.375, "band_gap_with_spin_orbit_eV": 0.0, "states_at_fermi_level_with_spin_orbit_per_eV_per_atom": 0.3, "dimensions_of_bonding": 3, "is_polar": false, "nearest_neighbours_Å": {"Au–Al": 2.59, "Au–Au": 2.9, "Mg–Au": 2.9}, "neighbours": {"Mg": "12 Au (8 at 2.90 and 4 at 2.99 Å) [cuboctahedron]", "Au1": "8 Au at 2.90 Å and 4 Mg at 2.99 Å [cuboctahedron]", "Au2": "2 Al at 2.59 Å (110° apart), 2 Mg at 2.90 Å and 7 Au (2 at 2.90 and 5 at 2.99 Å)", "Al": "8 Au at 2.59 Å [cube]"}, "lowest_mixture_of_other_formulas": [{"formula": "Mg3Au10", "space_group": "P6_3/m", "share_of_atoms": 0.464, "formation_energy_eV_per_atom": -0.382, "structure_is_by_analogy": true}, {"formula": "Au7Al4", "space_group": "P2_1/m", "share_of_atoms": 0.393, "formation_energy_eV_per_atom": -0.349, "structure_is_from": "our own calculations"}, {"formula": "MgAu3", "space_group": "Cmcm", "share_of_atoms": 0.143, "formation_energy_eV_per_atom": -0.408, "structure_is_from": "the Materials Project"}], "energy_above_that_mixture_meV_per_atom": 5}, "notes_on_the_results": {"notes": ["The relaxed crystal is itself among the listed phases, one built by analogy with a form of Au₅CdAl.", "No lower state came from starting with parallel spins."]}, "run_times": {"relaxation_and_ground_state": ["The learned potential PET-MAD, first guess at the structure, which DFT may not use (7 atoms): 12 s on 4 vCPUs (AMD EPYC).", "r²SCAN single point, 5 runs (7 atoms): from 7 s (64 k-points, spin-polarised) to 12 s (640 k-points) on 4 vCPUs (AMD EPYC), summing to 46 s.", "r²SCAN relaxation (7 atoms, 294 k-points, 5 steps): 13 s on 4 vCPUs (AMD EPYC).", "r²SCAN relaxation (7 atoms, 640 k-points, 5 steps): 8 s on 16 vCPUs (AMD EPYC).", "r²SCAN single point with band energies (7 atoms, 384 k-points, bands at 179 k-points): 21 s on 4 vCPUs (AMD EPYC).", "r²SCAN single point with density of states (7 atoms, 245 k-points, 1,960-point k-mesh for the density of states): 14 s on 4 vCPUs (AMD EPYC).", "r²SCAN+SOC single point with density of states (7 atoms, 245 k-points, 1,960-point k-mesh for the density of states): 23 s on 16 vCPUs (AMD EPYC).", "Together these used 15 vCPU-minutes."]}}